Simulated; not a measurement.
{"guest": "N", "face": "C54-TiSi₂(111)", "about": "N on the face and between the atoms under it. That bears on whether it gathers at the face of a growing film of TiSi2, or is buried in it. The face was cut from the crystal with a = 4.81, b = 8.27, c = 8.54 Å, with Si outermost.", "coverage": "3 N atoms in the cell, or 4.4 on each nm². One goes under the face while the others stay on their sites.", "method": "Plane-wave PAW DFT in VASP 6.6.1, with its usual datasets at 450 eV. rev-vdW-DF2 made the structures, from the proposals of the learned potential PET-MAD. RPBE, BEEF-vdW and r²SCAN+rVV10 are single points on those, with all lengths scaled to each one's own lattice. The face is an ideal one, in a small cell with no other defect, and energies are electronic unless they say otherwise. The slab is Ti18Si36, 10.6 Å thick with its lowest 15 atoms held, in a cell of 0.68 nm² by 24.4 Å. Its k-mesh is 3×2 shifted for structures and 5×4 shifted for energies, which are extrapolated from a Gaussian smearing of 0.2 eV, and have a dipole correction. The slab's runs have no spin, and each state was tested for a magnet from one start in rev-vdW-DF2. As the clean slab relaxed, an atom moved by 1.07 Å from the ideal cut. Against rev-vdW-DF2's, lengths are +0.7% in RPBE, -0.1% in BEEF-vdW, -0.4% in r²SCAN+rVV10. A depth is measured from the surface that a ball of radius 4 Å traces as it rolls over the film's nuclei. An atom is on the face where that is negative, shallow down to 2.15 Å, and deep from there to 4.3 Å.", "search": "PET-MAD relaxed 64 layers on the lone atom's sites, and DFT 1 of them. The layer is the lowest whose atoms all stay apart and on the face. The atom that goes under is PET-MAD's most weakly bound, among those whose removal moves no other by over 0.9 Å, if there are any. PET-MAD relaxed 480 starts of that atom, on the face and under it, and found 120 minima that leave the other atoms on their sites. DFT relaxed the lowest few of each zone, and also started in up to three shallow holes where PET-MAD has no minimum. A zone's state is the lowest that ended there. Any structure in which whole planes of the film had slid was set aside, even if lower, since these values are for the unfaulted film. PET-MAD then tried 96 bands between near minima, and 48 pushes of the atom. A top is the highest saddle that DFT converged on the lowest route that was found between two states, and was followed down on both sides. A route may begin at any site on the face whose depth is less than −0.8 Å, since moves along the face are taken to be easier. A lower state or route may exist, and a hop this near the face needn't have the bulk's barrier. Last, as a test, each buried state with a film atom over 0.6 Å off its clean site was shaken at random, by about 0.08 Å an atom, and relaxed again. One such shake can miss an unstable state.", "known_errors": ["Our check against measurements, mostly quoted ones, had only lone atoms in pure metals, with no halogen and only two on a lattice site. It added the interstitials' zero-point energies. For the deepest H's energy against the enthalpy of solution in the bulk, in 14 cases (H), rev-vdW-DF2 was off by a mean 0.11 eV (24% of their mean size), and by 21% in the changes between them, which met our mark. The first figure is 42% in RPBE, 52% in BEEF-vdW and 23% in r²SCAN+rVV10. For the face's state against the deepest, beside the enthalpy of segregation, in 15 cases (C, S, Si and H), rev-vdW-DF2 was off by a mean 0.29 eV (23% of their mean size), and by 56% in the changes between them, which missed our mark. The first figure is 25% in RPBE, 25% in BEEF-vdW and 30% in r²SCAN+rVV10. Those on a lattice site were off by 0.70 eV (50%) and 0.75 eV (79%), against measurements that we had marked beforehand as weak.", "For the barriers against measured ones, most of which are of diffusion in the bulk and were set beside the inner hop's, in 15 cases (C, H, N and O), rev-vdW-DF2 was off by a mean 0.24 eV (18% of their mean size), and by 34% in the changes between them, which missed our mark. The first figure is 17% in RPBE, 19% in BEEF-vdW and 19% in r²SCAN+rVV10.", "In random samples, the differences between a case's states and tops moved by a mean 0.01 eV (1% of their mean size) and at most 0.10 eV, in 174 cases, with two more k-points each way in rev-vdW-DF2. Lone atoms' formation energies then moved by a mean 0.01 eV (1% of their mean size) and at most 0.14 eV, in 171 cases. The Bader charges' grid wasn't tested.", "Our DFT code, a second code with its own datasets, differed on the energies between states and tops by a mean 0.02 eV (1% of their mean size) and at most 0.14 eV, in 122 cases, and in r²SCAN+rVV10 by a mean 0.02 eV (1% of their mean size) and at most 0.15 eV, in 122 cases. It didn't repeat the formation energies.", "On lattice sites, a larger slab moved those differences in rev-vdW-DF2 by a mean 0.11 eV (13% of their mean size) and at most 0.53 eV, in 18 cases, and the formation energies by a mean 0.09 eV (5% of their mean size) and at most 0.59 eV, in 20 cases.", "Between the atoms, a larger slab moved those differences in rev-vdW-DF2 by a mean 0.08 eV (4% of their mean size) and at most 0.37 eV, in 9 cases, and the formation energies by a mean 0.05 eV (4% of their mean size) and at most 0.20 eV, in 9 cases.", "With three times the starts, on the same potential, 1 of 119 states and 1 of 15 tops were new or over 0.05 eV lower."], "states": {"on the face": {"mean_formation_energy_eV": {"from": "NH3 less 3/2 H2, in the gas", "rev-vdW-DF2": -0.57, "RPBE": -0.07, "BEEF-vdW": -0.37, "r²SCAN+rVV10": -0.46, "range": "0.50 eV, 136% of their mean size", "signs": "agree"}, "in_rev-vdW-DF2": {"depth_Å": -0.53, "height_over_the_clean_face's_outermost_atoms_Å": -0.02, "nearest_neighbours_Å": {"Si": [1.75, 1.75], "Ti": [2.13, 2.22]}, "nearest_other_guest_Å": 4.78, "bader_charge_e": -2.03, "largest_move_of_a_film_atom_Å": 0.65, "strain_energy_of_the_film_without_its_guests_on_the_structures_mesh_eV": 1.27, "wavenumbers_cm-1": "311 383 797", "it_and_its_neighbours_Å": "N 0.00 0.00 -0.02; Si -1.66 -0.17 -0.55; Si 1.71 0.28 0.27; Ti -0.08 1.89 -0.99; Ti 0.70 -1.10 -1.81; N -3.75 2.97 -0.02; N 3.74 -2.97 -0.02"}}, "shallow": {"energy_over_that_on_the_face_eV": {"rev-vdW-DF2": 1.02, "RPBE": 1.11, "BEEF-vdW": 1.11, "r²SCAN+rVV10": 1.12, "range": "0.10 eV, 9% of their mean size", "signs": "agree"}, "in_rev-vdW-DF2": {"depth_Å": 0.6, "height_over_the_clean_face's_outermost_atoms_Å": -0.87, "nearest_neighbours_Å": {"Si": [1.81, 1.87], "Ti": [1.91, 2.21]}, "nearest_other_guest_Å": 2.6, "bader_charge_e": -1.93, "largest_move_of_a_film_atom_Å": 0.89, "strain_energy_of_the_film_without_its_guests_on_the_structures_mesh_eV": 2.4, "wavenumbers_cm-1": "321 488 673", "it_and_its_neighbours_Å": "N 0.00 0.00 -0.87; Si -0.43 1.10 -2.25; Si -0.88 0.45 0.71; Ti 1.30 -1.40 -0.93; Ti -1.72 -1.13 -1.69; N -2.46 0.04 -0.03; N 1.36 2.84 -0.06"}}, "deep": {"energy_over_that_on_the_face_eV": {"rev-vdW-DF2": 1.79, "RPBE": 1.88, "BEEF-vdW": 1.94, "r²SCAN+rVV10": 1.87, "range": "0.15 eV, 8% of their mean size", "signs": "agree"}, "in_rev-vdW-DF2": {"depth_Å": 2.48, "height_over_the_clean_face's_outermost_atoms_Å": -3.27, "nearest_neighbours_Å": {"Si": [1.82, 1.85, 1.96], "Ti": [1.97]}, "nearest_other_guest_Å": 3.96, "bader_charge_e": -2.13, "largest_move_of_a_film_atom_Å": 0.63, "strain_energy_of_the_film_without_its_guests_on_the_structures_mesh_eV": 1.65, "wavenumbers_cm-1": "338 494 681", "it_and_its_neighbours_Å": "N 0.00 0.00 -3.27; Si 0.38 1.20 -4.59; Si -0.56 -1.76 -3.40; Si 1.84 -0.64 -3.15; Ti -0.63 0.27 -1.43; N -1.16 1.64 0.14; N -1.26 -4.42 0.02"}}}, "barriers": {"rates": "By transition-state theory for one atom, at kT/h over the highest in free energy of the top and the two states, with no tunnelling or count of equivalent paths. Only that atom vibrates, harmonically and as in rev-vdW-DF2, with modes under 50 cm⁻¹ raised to that. At a top it has the two modes across its own motion.", "°C": [200, 300, 400], "from the face to the shallow state": {"route": "PET-MAD's route has 5 saddles, of which DFT tried the highest 3. DFT tried the tops of 3 routes.", "inward": {"rev-vdW-DF2_zero_point_change_to_the_top_eV": -0.03, "rev-vdW-DF2_prefactor_at_300_°C_per_s": "6.9e+12"}, "outward": {"no_single_barrier_or_rate": "In rev-vdW-DF2 on the structures' mesh, the route passes a minimum 0.47 eV under this state, at a depth of -0.3 Å, from which it has to climb 0.91 eV. That minimum would hold the atom, and the top's height wouldn't give the time that this way takes."}, "top_in_rev-vdW-DF2": {"height_over_the_clean_face's_outermost_atoms_Å": -0.25, "nearest_neighbours_Å": {"Si": [1.81], "Ti": [1.89, 2.01]}, "nearest_other_guest_Å": 2.73, "bader_charge_e": -1.6, "largest_move_of_a_film_atom_Å": 0.62, "strain_energy_of_the_film_without_its_guests_on_the_structures_mesh_eV": 1.47, "wavenumbers_cm-1": "419 588", "it_and_its_neighbours_Å": "N 0.00 0.00 -0.25; Si 1.69 -0.65 -0.19; Ti -0.60 -1.60 -1.07; Ti 0.17 1.37 -1.71; N -0.45 2.68 0.05; N -0.54 -3.42 -0.01"}, "minima_on_its_two_sides_in_rev-vdW-DF2": {"outer": {"is": "on the face", "depth_Å": -0.46, "eV_against_the_top_on_the_structures_mesh": -0.37}, "inner": {"is": "on the face", "depth_Å": -0.3, "eV_against_the_top_on_the_structures_mesh": -0.91}}}, "from the shallow state to the deep state": {"route": "PET-MAD's route has 9 saddles, of which DFT tried the highest 4. DFT tried the tops of 3 routes.", "inward": {"no_single_barrier_or_rate": "In rev-vdW-DF2 on the structures' mesh, the route passes a minimum 1.01 eV under this state, at a depth of -0.5 Å, from which it has to climb 2.38 eV. That minimum would hold the atom, and the top's height wouldn't give the time that this way takes.", "top_over_this_state_eV": {"rev-vdW-DF2": 1.33, "RPBE": 1.33, "BEEF-vdW": 1.44, "r²SCAN+rVV10": 1.46, "range": "0.13 eV, 9% of their mean size"}}, "outward": {"top_over_this_state_eV": {"rev-vdW-DF2": 0.56, "RPBE": 0.56, "BEEF-vdW": 0.6, "r²SCAN+rVV10": 0.71, "range": "0.15 eV, 25% of their mean size"}}, "top_in_rev-vdW-DF2": {"depth_Å": 1.34, "height_over_the_clean_face's_outermost_atoms_Å": -2.07, "nearest_neighbours_Å": {"Si": [1.72], "Ti": [1.9, 1.94]}, "nearest_other_guest_Å": 3.62, "bader_charge_e": -1.76, "largest_move_of_a_film_atom_Å": 0.66, "strain_energy_of_the_film_without_its_guests_on_the_structures_mesh_eV": 2.01, "wavenumbers_cm-1": "466 766"}, "minima_on_its_two_sides_in_rev-vdW-DF2": {"outer": {"is": "shallow", "depth_Å": 1.06}, "inner": {"is": "shallow", "depth_Å": 2.02, "eV_against_the_top_on_the_structures_mesh": -0.4}}}}, "doubts": ["Some of these results are doubtful; see the notes after them."], "notes_on_the_results": {"doubts": ["The top before the deep state may be too high, as another route couldn't be settled in DFT. Its proposed saddle didn't converge."]}, "run_times": ["rev-vdW-DF2 single points on a crystal at several volumes in VASP (6 atoms): 784 s on 16 vCPUs (AMD EPYC).", "RPBE single points on a crystal at several volumes in VASP (6 atoms): 281 s on 16 vCPUs (AMD EPYC).", "BEEF-vdW single points on a crystal at several volumes in VASP (6 atoms): 917 s on 16 vCPUs (AMD EPYC).", "r²SCAN+rVV10 single points on a crystal at several volumes in VASP (6 atoms): 1,004 s on 16 vCPUs (AMD EPYC).", "a search with the learned potential PET-MAD, 9 runs (54 to 57 atoms): 19 to 5,406 s each on 16 vCPUs (AMD EPYC, Intel Xeon).", "rev-vdW-DF2 relaxation of a slab in VASP, with the learned potential PET-MAD choosing the steps, 19 runs (54 to 57 atoms): 288 to 1,214 s each on 16 vCPUs (AMD EPYC, Intel Xeon).", "rev-vdW-DF2 single point on a slab in VASP, with Bader's charges by critic2, 8 runs (54 to 57 atoms): 532 to 870 s each on 16 vCPUs (AMD EPYC, Intel Xeon).", "RPBE, BEEF-vdW and r²SCAN+rVV10 single points on a slab in VASP, 6 runs (54 to 57 atoms): 1,650 to 3,198 s each on 16 vCPUs (AMD EPYC, Intel Xeon).", "rev-vdW-DF2 test for spin in VASP (54 atoms): 1,102 s on 16 vCPUs (AMD EPYC).", "rev-vdW-DF2 test for spin, force constants of a guest, and single point without it in VASP, 5 runs (57 atoms): 1,429 to 3,403 s each on 16 vCPUs (AMD EPYC).", "rev-vdW-DF2 search for a saddle in VASP, with the learned potential PET-MAD choosing the steps, 12 runs (57 atoms): 520 to 1,429 s each on 16 vCPUs (AMD EPYC, Intel Xeon).", "rev-vdW-DF2 relaxations from a saddle's two sides in VASP, with the learned potential PET-MAD choosing the steps, 3 runs (57 atoms): 1,678 to 2,765 s each on 16 vCPUs (AMD EPYC, Intel Xeon).", "rev-vdW-DF2 band between two minima in VASP, with the learned potential PET-MAD choosing the steps, 2 runs (57 atoms): 1,007 to 4,128 s each on 32 vCPUs (AMD EPYC, Intel Xeon).", "rev-vdW-DF2 relaxation of a molecule, and its single points in four functionals, in VASP, 2 runs (2 to 4 atoms): 132 to 197 s each on 16 vCPUs (AMD EPYC, Intel Xeon)."]}